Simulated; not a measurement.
{"formula": "Ca2VO3", "space_group": "P-3m1", "property": "effective masses", "method": {"name": "r²SCAN+U without spin–orbit coupling or phonons, as the bare bands' conductivity masses, averaged over each edge's carriers at 300 K", "program": "The DFT code and BoltzTraP2 26.3.1"}, "notes": ["A carrier's mass is the harmonic mean over directions.", "The distance to the next band is the least at one k-point, among the states within 0.1 eV of the edge.", "The masses are averaged over magnetic domains.", "The moments are held in their order, which a real crystal may have lost at 300 K. Another order, even of nearly the same energy, can halve or double a heavy mass.", "Values are capped at 50 mₑ. A heavier mass is only rough, and the interpolation's noise can make it far too light.", "The magnetic cell is 4 times as large as the crystal's primitive cell. That folds the bands, so the next band can be the same one, brought from another wavevector.", "These masses can depend strongly on the U, and with the same U two codes differed by a quarter in one of our tests. Real carriers in such a crystal may hop as small polarons, which are left out.", "The remaining notes are on the crystal's structure and ground state.", "In our tests on oxides, the gap in r²SCAN with a U missed measured ones by 0.5 eV on average, and was about as often too wide as too narrow.", "r²SCAN+U can choose the wrong magnetic order, or give one to a crystal that really has none."], "caution": "Some of these results are doubtful; see the notes after them.", "values": {"electron_mass_mₑ": 1.4, "electron_masses_by_direction_mₑ": {"in the ab plane": 1.0, "along c": 7.0}, "electron_density_of_states_mass_mₑ": 3.3, "effective_density_of_conduction_states_at_300_K_per_cm3": 1.5e+20, "distance_to_the_next_conduction_band_of_its_spin_eV": 0.0, "hole_mass_mₑ": 13, "hole_masses_by_direction_mₑ": {"in the ab plane": 8.9, "along c": "over 50"}, "hole_density_of_states_mass_mₑ": 20, "effective_density_of_valence_states_at_300_K_per_cm3": 2.2e+21, "distance_to_the_next_valence_band_of_its_spin_eV": 0.0}, "structure": {"cell": {"a": 3.285, "c": 7.888}, "sites": [["Ca", "2d", "1/3", "2/3", 0.3215], ["V", "1a", 0, 0, 0], ["O", "1b", 0, 0, 0.5], ["O", "2d", "1/3", "2/3", 0.8547]], "relaxed_in": "r²SCAN+U (U = 1 eV on V)", "starting_structure": "a calculated one from the Open Quantum Materials Database"}, "ground_state": {"method": "r²SCAN+U", "program": "dft", "energy_above_hull_meV_per_atom": 27, "magnetic_order": "antiferromagnetic"}, "notes_on_the_results": {"notes": ["Two bands of one spin meet at the conduction bottom.", "Holes: 8.95 mₑ in the ab plane and over 650 along c, with a harmonic mean of 13.3. Their density-of-states mass, with all bands and valleys, is 19.6 mₑ. At the edge's own wavevector, the next band of its spin lies 0.09 eV lower. Among the states within 0.1 eV of the edge, that vertical distance falls to zero.", "A check of the slopes at some points suggests that the interpolation makes the holes about 8% too heavy.", "The remaining notes are on the crystal's structure and ground state.", "The lowest calculated mixture of competing phases rests on the fitted energy of V, with which that metal's compounds are usually off by 0.1 eV for each of its atoms, and seldom by over 0.3. Alloys and other metal-rich compounds of V are left out in r²SCAN+U, and one of them might lower the mixture.", "A non-collinear magnetic order, of which none was calculated, is likely to be lower.", "In its magnetic order, a distortion shifts atoms by up to 0.03 Å, which is averaged out in the structure that is given."], "on_the_method": {"known_error": "We have no test on magnets or on bands as narrow as its holes', whose masses depend strongly on the functional and the U, and whose real carriers often hop as small polarons."}}, "run_times": {"this_property": ["r²SCAN+U single point with band energies, 7 runs (24 atoms, 144 k-points, spin-polarised): from 17 s (bands at 2 k-points) to 75 s (bands at 320 k-points) on 16 vCPUs (AMD EPYC), summing to 5.8 min.", "BoltzTraP2, band interpolation and Boltzmann transport (24 atoms, 18 bands, 751 irreducible k-points): 49 s on 4 vCPUs (AMD EPYC).", "Together these used 97 vCPU-minutes."]}}